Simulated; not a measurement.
{"series": "Capture at the (+3/+2) level of F_C in 4H-SiC, alone and with a neighbouring defect", "what_changes": "the neighbour", "about": "These values are gathered from the members' own records, and the series may have further members that aren't given here. A pair of members is compared in the methods that have both. The methods disagree on it if two put it in opposite orders, each by more than any stated margin, and it's otherwise too close to tell if one is within that margin. Signs are counted likewise. A percentage is null where the mean size is within the margin. Agreement between methods doesn't show that they're right.", "quantities": [{"quantity": "the level above the valence band, in eV", "methods_and_checks": ["DFT, in supercells of 120 to 224 sites, with the screened hybrid HSE06, r²SCAN with 1/ε∞ of exact exchange (DD-r²SCAN), the middle-range hybrid HISS and plain r²SCAN. Each has its own band edges and its own curves, along the line between the two charges' minima. A small v is a vacancy. HSE06's levels passed their lab check, missing 55 measured ones, mostly in Si, Ge and GaN, by 0.13 eV on average (10% of the gap), while HISS's and r²SCAN's failed it. HSE06's differences within a host missed by 0.14 eV, nearly their own mean size, its only three in oxides were about 0.4 eV too shallow, and no gate oxide or silicon nitride was checked."], "members": [{"member": "F_C", "note": "It lies on the quasi-cubic site of C. +2 is never the stable charge. Its own record has further notes.", "HSE06": 1.2, "DD-r²SCAN": 1.3, "HISS": 1.6, "r²SCAN": 0.74}, {"member": "F_C–v_C", "note": "It lies on the quasi-cubic site of C and the quasi-cubic site of C. Its own record has further notes.", "HSE06": 0.94, "DD-r²SCAN": 1.01, "HISS": 1.25, "r²SCAN": 0.5}, {"member": "C_Si–F_C", "note": "Its own record has further notes.", "HSE06": 0.88, "DD-r²SCAN": 0.93, "HISS": 1.06, "r²SCAN": 0.47}, {"member": "F_C–Si_C", "note": "It lies on the quasi-cubic site of C and the quasi-cubic site of C. +2 is never the stable charge. Its own record has further notes.", "HSE06": 0.84, "DD-r²SCAN": 0.91, "HISS": 1.19, "r²SCAN": 0.37}, {"member": "F_C–P_Si", "note": "It lies on the hexagonal site of Si and the quasi-cubic site of C. Its own record has further notes. It's outside the gap in r²SCAN.", "HSE06": 0.26, "DD-r²SCAN": 0.44, "HISS": 0.57, "r²SCAN": -0.07}, {"member": "F_C–Ti_Si", "note": "It lies on the hexagonal site of C and the quasi-cubic site of Si. +2 is never the stable charge. Its own record has further notes.", "HSE06": 1.06, "DD-r²SCAN": 1.12, "r²SCAN": 0.6}, {"member": "F_C–Ge_Si", "note": "It lies on the hexagonal site of Si and the quasi-cubic site of C. +2 is never the stable charge. Its own record has further notes.", "HSE06": 1.05, "DD-r²SCAN": 1.15, "HISS": 1.42, "r²SCAN": 0.6}], "agreement": {"margin": 0.03, "all methods": {"on_each_member's_sign": {"agree": 6, "disagree": 1}, "on_each_pair's_order": {"agree": 18, "disagree": 1, "too_close_to_tell": 2}}, "DD-r²SCAN against HSE06": {"on_each_member's_sign": {"agree": 7, "disagree": 0}, "on_each_pair's_order": {"agree": 19, "disagree": 0, "too_close_to_tell": 2}, "mean_difference": 0.09, "mean_absolute_difference_as_percent_of_the_mean_size": 10.1, "mean_absolute_difference_in_changes_between_members_as_percent_of_their_mean_size": 14.6}, "r²SCAN against HSE06": {"on_each_member's_sign": {"agree": 6, "disagree": 1}, "on_each_pair's_order": {"agree": 19, "disagree": 0, "too_close_to_tell": 2}, "mean_difference": -0.431, "mean_absolute_difference_as_percent_of_the_mean_size": 48.5, "mean_absolute_difference_in_changes_between_members_as_percent_of_their_mean_size": 15.7}, "HISS against HSE06": {"on_each_member's_sign": {"agree": 6, "disagree": 0}, "on_each_pair's_order": {"agree": 14, "disagree": 1}, "mean_difference": 0.32, "mean_absolute_difference_as_percent_of_the_mean_size": 37.1, "mean_absolute_difference_in_changes_between_members_as_percent_of_their_mean_size": 24.5}}}, {"quantity": "the mean of the two charges' relaxation energies, in eV", "methods_and_checks": ["DFT, in supercells of 120 to 224 sites, with the screened hybrid HSE06, r²SCAN with 1/ε∞ of exact exchange (DD-r²SCAN), the middle-range hybrid HISS and plain r²SCAN. Each has its own band edges and its own curves, along the line between the two charges' minima. A small v is a vacancy. These missed their lab check: 20 in HSE06, mostly in GaN, were too large by 0.17 eV on average (53% of their mean), as an offset and not a factor, though changes within a host were good to 28%."], "members": [{"member": "F_C", "note": "It lies on the quasi-cubic site of C. +2 is never the stable charge. Its own record has further notes.", "HSE06": 0.51, "DD-r²SCAN": 0.63, "HISS": 0.64, "r²SCAN": 0.53}, {"member": "F_C–v_C", "note": "It lies on the quasi-cubic site of C and the quasi-cubic site of C. Its own record has further notes.", "HSE06": 0.57, "DD-r²SCAN": 0.57, "HISS": 0.63, "r²SCAN": 0.52}, {"member": "C_Si–F_C", "note": "Its own record has further notes.", "HSE06": 0.35, "DD-r²SCAN": 0.38, "HISS": 0.42, "r²SCAN": 0.33}, {"member": "F_C–Si_C", "note": "It lies on the quasi-cubic site of C and the quasi-cubic site of C. +2 is never the stable charge. Its own record has further notes.", "HSE06": 0.93, "DD-r²SCAN": 0.98, "HISS": 1.07, "r²SCAN": 0.85}, {"member": "F_C–P_Si", "note": "It lies on the hexagonal site of Si and the quasi-cubic site of C. Its own record has further notes.", "HSE06": 0.61, "DD-r²SCAN": 0.63, "HISS": 0.68, "r²SCAN": 0.56}, {"member": "F_C–Ti_Si", "note": "It lies on the hexagonal site of C and the quasi-cubic site of Si. +2 is never the stable charge. Its own record has further notes.", "HSE06": 0.78, "DD-r²SCAN": 0.82, "r²SCAN": 0.78}, {"member": "F_C–Ge_Si", "note": "It lies on the hexagonal site of Si and the quasi-cubic site of C. +2 is never the stable charge. Its own record has further notes.", "HSE06": 0.57, "DD-r²SCAN": 0.66, "HISS": 0.67, "r²SCAN": 0.57}], "agreement": {"margin": 0.03, "all methods": {"on_each_member's_sign": {"agree": 7, "disagree": 0}, "on_each_pair's_order": {"agree": 16, "disagree": 1, "too_close_to_tell": 4}}, "DD-r²SCAN against HSE06": {"on_each_member's_sign": {"agree": 7, "disagree": 0}, "on_each_pair's_order": {"agree": 16, "disagree": 1, "too_close_to_tell": 4}, "mean_difference": 0.05, "mean_absolute_difference_as_percent_of_the_mean_size": 8.1, "mean_absolute_difference_in_changes_between_members_as_percent_of_their_mean_size": 22.4}, "r²SCAN against HSE06": {"on_each_member's_sign": {"agree": 7, "disagree": 0}, "on_each_pair's_order": {"agree": 17, "disagree": 0, "too_close_to_tell": 4}, "mean_difference": -0.0257, "mean_absolute_difference_as_percent_of_the_mean_size": 5.1, "mean_absolute_difference_in_changes_between_members_as_percent_of_their_mean_size": 19.4}, "HISS against HSE06": {"on_each_member's_sign": {"agree": 6, "disagree": 0}, "on_each_pair's_order": {"agree": 11, "disagree": 0, "too_close_to_tell": 4}, "mean_difference": 0.095, "mean_absolute_difference_as_percent_of_the_mean_size": 16.1, "mean_absolute_difference_in_changes_between_members_as_percent_of_their_mean_size": 19.1}}}, {"quantity": "the classical barrier to capturing a hole, in eV, where the level is in the gap and the curves give one under 2.5", "methods_and_checks": ["DFT, in supercells of 120 to 224 sites, with the screened hybrid HSE06, r²SCAN with 1/ε∞ of exact exchange (DD-r²SCAN), the middle-range hybrid HISS and plain r²SCAN. Each has its own band edges and its own curves, along the line between the two charges' minima. A small v is a vacancy. These missed their lab check: half of 16 in HSE06 were 0.12 to 2.3 eV where the measured activation energy is under 0.09, so a high one doesn't show that the real capture is slow."], "members": [{"member": "F_C", "note": "It lies on the quasi-cubic site of C. +2 is never the stable charge. Its own record has further notes.", "r²SCAN": 0.0}, {"member": "F_C–v_C", "note": "It lies on the quasi-cubic site of C and the quasi-cubic site of C. Its own record has further notes.", "HSE06": 0.09, "r²SCAN": 0.0}, {"member": "C_Si–F_C", "note": "Its own record has further notes.", "r²SCAN": 0.01}, {"member": "F_C–Si_C", "note": "It lies on the quasi-cubic site of C and the quasi-cubic site of C. +2 is never the stable charge. Its own record has further notes.", "HSE06": 0.09, "DD-r²SCAN": 0.07, "HISS": 0.03}, {"member": "F_C–P_Si", "note": "It lies on the hexagonal site of Si and the quasi-cubic site of C. Its own record has further notes.", "HSE06": 0.06, "DD-r²SCAN": 0.02, "HISS": 0.01}, {"member": "F_C–Ti_Si", "note": "It lies on the hexagonal site of C and the quasi-cubic site of Si. +2 is never the stable charge. Its own record has further notes.", "HSE06": 0.0, "DD-r²SCAN": 0.0, "r²SCAN": 0.03}, {"member": "F_C–Ge_Si", "note": "It lies on the hexagonal site of Si and the quasi-cubic site of C. +2 is never the stable charge. Its own record has further notes.", "HSE06": 0.04, "DD-r²SCAN": 0.05, "r²SCAN": 0.01}]}]}